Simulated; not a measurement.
{"material": "amorphous SiO₂/largely crystalline HfO₂ with an oxide layer of 75% Mo and 25% Te", "family": "dipole layers between amorphous silica and largely crystalline hafnia", "design": {"dopant": "Te", "codopant": "Mo", "share": 75}, "added_cations_1e14_per_cm2": {"Mo": 5.44, "Te": 1.81}, "method": "Learned potentials made this structure. NEP89 quenched the two films, and PET-MAD relaxed them, and then, with every mass set to 25 u, melted the middle of the stack at 5000 K, held it at 3200 K for 4.5 ps, cooled it to 1400 K in 9 ps and then to 100 K, and relaxed it. r²SCAN at 500 eV (PAW, Γ point, dipole correction) then relaxed it for up to 12 steps, towards 0.12 eV/Å. Atoms tagged 0 stayed where the potentials put them, and those tagged 2 moved as one body. The undoped stacks' and crystalline oxides' values were calculated beforehand in the DFT code, with the same PAW files. A threshold shift is the vacuum step of a blank, which is the same stack with a layer of HfO₂, less this stack's.", "check_against_measurements": "This method missed its check: for six elements, differences between mean shifts were 0.32 V off, where 0.25 was allowed and predicting no change gives 0.44. That supports a large change's direction, and not its size. The other quantities are unchecked. No measured shift was compared for Mo. No measured shift was compared for Te.", "limits": "There is no silicon channel, gate metal or fixed charge, and the layer was put at the interface by hand. The potentials have no explicit long-range electrostatics. PET-MAD's energies favour large dipoles more than r²SCAN's do, so it probably exaggerates differences between layers. The slab's free faces can set its gap. The melt's height is fixed by an assumed volume for each oxide, which the added thickness mostly repeats.", "note": "This is one small glass. Its step scatters from glass to glass by 0.6 to 1.2 V, depending on the layer, so only the mean of many is a prediction. A state's shares are as the DFT code divides it among the atoms, and another division would give other shares.", "zero_of_the_shifts": "The blank only adds HfO₂ to HfO₂, which should shift nothing, yet its vacuum step lies 0.26 ± 0.05 V from that of the stack with no layer, for an unknown cause. So the zero of these shifts is unsure by about that much, and those from the blank were mostly more negative than the measured ones.", "threshold_shift_of_all_cells_V": {"mean": -0.479, "standard_error": 0.072, "cells": 123, "mean_from_the_stack_with_no_layer": -0.195}, "r2SCAN": {"vacuum_step_hafnia_less_silica_eV": -1.317, "slab_gap_eV": 2.424, "highest_filled_state_shares": {"O": 0.96, "Si": 0.0, "Hf": 0.03, "Mo": 0.01, "Te": 0.0}, "lowest_empty_state_shares": {"O": 0.39, "Si": 0.0, "Hf": 0.04, "Mo": 0.57, "Te": 0.0}, "threshold_shift_V": -0.203, "largest_force_left_eV_per_angstrom": 0.115, "dopants": {"Mo": {"effective_coordination_number": 4.16, "oxygen_bond_angstrom": 1.801, "share_of_its_oxygens_on_Si": 0.04, "share_of_its_oxygens_on_Hf": 0.68}, "Te": {"effective_coordination_number": 3.22, "oxygen_bond_angstrom": 1.918, "share_of_its_oxygens_on_Si": 0.29, "share_of_its_oxygens_on_Hf": 0.43}}, "Si_O_Si_bridges": 46, "oxygens_on_one_Si": 4, "O_O_bonds": 0}, "structure_from_the_learned_potentials": {"cell_angstrom": [10.5, 10.5, 31.0], "elements": "O Si O Si O O O Si O O Si Si O O Si Si O Si O Si O O O O O O Si O O Si Si O Si O O O O O O O O O Si O Si Si Si Si O O O O O O O O Si Si O O O O Si Si O O Si O O O O Si O O Hf O Hf O O O O O O O Hf Hf O Hf O O O O O O O O O O O Hf O Hf O O O Hf Hf O Hf O Hf O O O O Hf O O O O O Hf Hf Hf O Hf O Hf O O O O O Hf Hf O Hf Hf Hf O Hf O Hf O O O O Mo O O O Mo O Mo Mo Mo O O O O O O O O O Te Te O O Mo O O O O", "tags": "100110101110011100010110001110011100100000011001011110001000101100111110121121111111111222122111222222212111222122212121222111112221211222211122111111111111111111111111111111", "positions_angstrom": [[4.758, 2.721, 11.701], [8.084, 5.656, 6.727], [2.458, 1.23, 7.923], [1.55, 0.781, 12.181], [4.034, 5.938, 9.988], [4.621, 7.228, 5.632], [2.602, 3.021, 9.949], [8.967, 0.831, 7.311], [7.551, 5.024, 20.655], [5.358, 8.078, 10.443], [3.194, 3.138, 11.452], [7.81, 8.662, 6.928], [7.625, 8.585, 8.562], [8.338, 6.889, 10.659], [3.116, 6.122, 11.31], [6.438, 9.016, 9.649], [8.011, 5.58, 8.355], [2.859, 3.557, 5.894], [8.404, 7.239, 6.4], [8.149, 6.918, 12.276], [5.014, 1.647, 7.37], [10.483, 9.254, 15.313], [9.246, 2.881, 12.671], [6.356, 9.006, 6.296], [0.539, 3.223, 8.092], [4.599, 8.04, 8.095], [6.223, 2.652, 11.006], [9.317, 4.492, 10.478], [3.963, 7.006, 12.373], [5.016, 5.669, 6.046], [3.93, 6.607, 8.522], [9.503, 10.084, 10.918], [1.242, 7.366, 9.363], [2.4, 2.128, 12.401], [9.648, 1.973, 6.362], [4.716, 5.544, 7.624], [1.186, 0.733, 10.582], [10.43, 6.488, 9.079], [6.643, 5.344, 5.962], [5.637, 10.237, 8.885], [2.336, 6.854, 8.279], [2.965, 3.714, 7.505], [6.07, 1.26, 8.517], [7.294, 1.419, 11.072], [5.288, 7.924, 12.075], [10.417, 3.417, 6.573], [4.815, 8.59, 6.566], [9.39, 1.529, 13.595], [9.85, 0.458, 8.606], [9.067, 8.024, 13.019], [8.303, 0.397, 13.129], [2.664, 0.476, 14.641], [1.79, 6.955, 10.854], [3.967, 4.629, 5.299], [7.546, 1.38, 7.869], [0.984, 8.976, 9.171], [8.11, 0.098, 11.564], [3.644, 0.997, 6.781], [3.87, 9.921, 6.351], [9.304, 4.615, 6.342], [2.898, 4.658, 11.943], [1.226, 3.705, 5.59], [9.03, 5.851, 9.606], [8.606, 4.138, 11.911], [8.76, 9.914, 6.523], [3.258, 1.998, 5.534], [0.16, 10.264, 9.792], [7.128, 9.438, 11.07], [5.859, 2.559, 9.451], [6.908, 0.472, 16.375], [0.313, 0.893, 13.2], [2.073, 2.758, 8.458], [1.572, 2.056, 16.693], [3.254, 9.051, 23.879], [10.366, 8.65, 21.528], [8.577, 7.721, 22.039], [1.502, 7.937, 24.165], [6.738, 3.064, 17.19], [6.78, 7.936, 20.057], [1.605, 7.64, 21.954], [4.435, 9.697, 15.681], [4.249, 1.687, 16.887], [4.953, 0.153, 21.674], [0.002, 8.476, 19.516], [2.94, 0.775, 21.59], [3.35, 6.545, 21.562], [5.092, 5.334, 21.597], [10.252, 0.024, 25.268], [8.501, 4.122, 25.694], [5.0, 4.121, 25.701], [4.965, 4.609, 19.084], [8.504, 1.316, 25.642], [1.504, 9.376, 25.691], [9.201, 10.26, 21.0], [9.098, 6.76, 15.744], [10.359, 5.017, 19.505], [10.251, 9.052, 23.878], [8.5, 9.374, 25.693], [5.001, 6.564, 25.644], [3.253, 5.271, 25.27], [10.249, 1.274, 23.683], [3.254, 0.021, 25.27], [1.499, 6.565, 25.636], [8.454, 2.267, 21.988], [1.498, 1.317, 25.64], [7.131, 6.674, 16.39], [10.295, 1.473, 21.478], [1.56, 2.305, 22.103], [6.752, 0.022, 25.27], [3.254, 3.802, 23.879], [8.5, 2.686, 24.168], [6.824, 0.03, 19.996], [6.748, 3.802, 23.88], [3.254, 1.275, 23.688], [5.002, 9.372, 25.697], [8.375, 9.451, 19.162], [6.746, 6.525, 23.688], [5.159, 9.495, 18.182], [6.749, 9.053, 23.878], [5.246, 6.89, 17.118], [10.251, 6.524, 23.683], [8.5, 7.937, 24.167], [6.75, 5.27, 25.272], [3.687, 5.911, 17.772], [4.987, 2.7, 22.092], [5.15, 9.222, 20.186], [2.223, 7.196, 17.427], [1.989, 8.529, 18.826], [1.504, 4.123, 25.693], [3.253, 6.525, 23.686], [5.005, 1.315, 25.646], [2.804, 4.677, 20.91], [8.503, 6.563, 25.637], [8.53, 1.936, 16.996], [6.788, 6.67, 21.56], [10.253, 3.8, 23.878], [5.002, 7.934, 24.169], [1.503, 2.686, 24.166], [10.253, 5.271, 25.267], [9.046, 0.394, 18.078], [6.626, 1.41, 21.48], [4.124, 4.466, 16.36], [5.001, 2.684, 24.17], [6.75, 1.276, 23.686], [6.59, 7.152, 12.62], [6.107, 2.754, 20.032], [2.365, 9.88, 12.385], [2.772, 0.884, 16.481], [6.648, 5.034, 15.295], [8.427, 2.93, 19.054], [7.554, 8.502, 17.572], [7.183, 4.125, 19.146], [2.218, 10.042, 17.581], [6.04, 9.465, 16.557], [4.31, 3.714, 20.587], [0.543, 3.75, 18.614], [8.658, 5.472, 12.833], [7.024, 3.919, 11.582], [1.049, 6.986, 14.187], [4.976, 7.843, 21.964], [4.913, 9.266, 12.961], [3.425, 2.215, 20.14], [3.514, 7.207, 19.644], [9.112, 1.842, 15.13], [3.119, 9.728, 20.158], [5.573, 3.529, 15.692], [3.245, 9.212, 13.997], [2.166, 4.374, 18.217], [0.465, 2.257, 19.698], [10.087, 7.756, 14.605], [7.533, 5.455, 18.03], [9.956, 3.446, 17.198], [6.623, 8.314, 15.263], [1.109, 10.33, 21.714]]}, "structure_after_r2SCAN": {"cell_angstrom": [10.5, 10.5, 31.0], "elements": "O Si O Si O O O Si O O Si Si O O Si Si O Si O Si O O O O O O Si O O Si Si O Si O O O O O O O O O Si O Si Si Si Si O O O O O O O O Si Si O O O O Si Si O O Si O O O O Si O O Hf O Hf O O O O O O O Hf Hf O Hf O O O O O O O O O O O Hf O Hf O O O Hf Hf O Hf O Hf O O O O Hf O O O O O Hf Hf Hf O Hf O Hf O O O O O Hf Hf O Hf Hf Hf O Hf O Hf O O O O Mo O O O Mo O Mo Mo Mo O O O O O O O O O Te Te O O Mo O O O O", "tags": "100110101110011100010110001110011100100000011001011110001000101100111110121121111111111222122111222222212111222122212121222111112221211222211122111111111111111111111111111111", "positions_angstrom": [[4.768, 2.767, 11.689], [8.084, 5.656, 6.727], [2.458, 1.23, 7.923], [1.63, 0.758, 12.189], [4.043, 5.958, 9.993], [4.621, 7.228, 5.632], [2.596, 3.019, 9.949], [8.967, 0.831, 7.311], [8.191, 4.898, 20.708], [5.407, 8.074, 10.458], [3.2, 3.163, 11.446], [7.81, 8.662, 6.928], [7.625, 8.585, 8.562], [8.358, 6.867, 10.66], [3.134, 6.152, 11.323], [6.46, 9.029, 9.656], [8.011, 5.58, 8.355], [2.859, 3.557, 5.894], [8.404, 7.239, 6.4], [8.224, 6.893, 12.28], [5.014, 1.647, 7.37], [11.225, 9.034, 14.941], [9.316, 2.85, 12.628], [6.356, 9.006, 6.296], [0.539, 3.223, 8.092], [4.599, 8.04, 8.095], [6.235, 2.662, 11.013], [9.338, 4.466, 10.443], [4.03, 7.004, 12.378], [5.016, 5.669, 6.046], [3.93, 6.607, 8.522], [9.529, 10.139, 10.93], [1.246, 7.369, 9.361], [2.433, 2.132, 12.395], [9.648, 1.973, 6.362], [4.716, 5.544, 7.624], [1.259, 0.669, 10.597], [10.43, 6.488, 9.079], [6.643, 5.344, 5.962], [5.637, 10.237, 8.885], [2.336, 6.854, 8.279], [2.965, 3.714, 7.505], [6.07, 1.26, 8.517], [7.277, 1.417, 11.123], [5.361, 7.913, 12.088], [10.417, 3.417, 6.573], [4.815, 8.59, 6.566], [9.486, 1.522, 13.58], [9.85, 0.458, 8.606], [9.23, 7.956, 12.985], [8.366, 0.405, 13.153], [3.142, 0.543, 14.726], [1.815, 6.993, 10.853], [3.967, 4.629, 5.299], [7.546, 1.38, 7.869], [0.984, 8.976, 9.171], [8.131, 0.116, 11.586], [3.644, 0.997, 6.781], [3.87, 9.921, 6.351], [9.304, 4.615, 6.342], [2.886, 4.679, 11.929], [1.226, 3.705, 5.59], [9.038, 5.838, 9.598], [8.656, 4.111, 11.888], [8.76, 9.914, 6.523], [3.258, 1.998, 5.534], [0.177, 10.27, 9.791], [7.174, 9.447, 11.066], [5.889, 2.56, 9.455], [7.365, 0.354, 16.521], [0.399, 0.855, 13.211], [2.073, 2.758, 8.458], [2.184, 2.002, 16.946], [3.927, 8.869, 23.978], [11.028, 8.52, 21.612], [9.241, 7.57, 22.142], [2.175, 7.755, 24.263], [7.27, 3.005, 17.252], [7.447, 7.798, 20.162], [2.267, 7.495, 22.052], [4.85, 9.606, 15.773], [4.84, 1.59, 17.002], [5.641, 0.014, 21.774], [0.673, 8.357, 19.595], [3.619, 0.631, 21.694], [3.999, 6.383, 21.659], [5.747, 5.165, 21.691], [10.926, -0.158, 25.366], [9.174, 3.939, 25.792], [5.673, 3.939, 25.8], [5.61, 4.476, 19.159], [9.177, 1.133, 25.741], [2.178, 9.193, 25.79], [9.867, 10.127, 21.066], [9.642, 6.736, 15.695], [10.873, 4.909, 19.432], [10.925, 8.869, 23.977], [9.174, 9.191, 25.792], [5.675, 6.382, 25.743], [3.927, 5.089, 25.368], [10.922, 1.092, 23.782], [3.927, -0.162, 25.369], [2.172, 6.383, 25.735], [9.119, 2.118, 22.081], [2.171, 1.135, 25.739], [7.727, 6.651, 16.526], [10.96, 1.334, 21.565], [2.234, 2.147, 22.197], [7.426, -0.16, 25.368], [3.928, 3.619, 23.977], [9.174, 2.504, 24.266], [7.492, -0.089, 20.054], [7.421, 3.62, 23.979], [3.927, 1.092, 23.786], [5.676, 9.19, 25.796], [9.039, 9.337, 19.188], [7.42, 6.343, 23.786], [5.7, 9.343, 18.3], [7.423, 8.871, 23.976], [5.848, 6.811, 17.245], [10.925, 6.341, 23.782], [9.174, 7.755, 24.266], [7.424, 5.088, 25.37], [4.289, 5.811, 17.87], [5.63, 2.536, 22.189], [5.837, 9.09, 20.303], [2.888, 7.142, 17.488], [2.656, 8.426, 18.929], [2.178, 3.941, 25.792], [3.927, 6.342, 23.785], [5.679, 1.133, 25.745], [3.445, 4.533, 21.0], [9.177, 6.38, 25.736], [9.032, 1.835, 17.061], [7.465, 6.536, 21.659], [10.926, 3.617, 23.977], [5.675, 7.752, 24.267], [2.177, 2.503, 24.265], [10.926, 5.089, 25.365], [9.66, 0.278, 18.074], [7.296, 1.277, 21.556], [4.714, 4.392, 16.424], [5.674, 2.502, 24.269], [7.424, 1.094, 23.785], [6.676, 7.165, 12.647], [6.746, 2.637, 20.137], [2.479, 9.895, 12.489], [3.355, 0.826, 16.612], [7.214, 5.022, 15.388], [8.991, 2.816, 19.069], [8.14, 8.41, 17.66], [7.765, 4.038, 19.201], [2.807, 9.979, 17.709], [6.452, 9.366, 16.623], [4.961, 3.573, 20.693], [1.109, 3.622, 18.618], [8.727, 5.438, 12.817], [7.065, 3.91, 11.591], [1.278, 6.645, 13.771], [5.644, 7.676, 22.056], [5.025, 9.265, 12.981], [4.081, 2.071, 20.24], [4.124, 7.034, 19.74], [9.298, 1.87, 15.118], [3.799, 9.575, 20.282], [6.177, 3.509, 15.736], [3.41, 9.255, 14.062], [2.722, 4.312, 18.29], [1.041, 2.197, 19.791], [10.494, 7.589, 14.362], [8.152, 5.371, 18.1], [10.527, 3.264, 17.191], [7.111, 8.246, 15.361], [1.777, 10.192, 21.793]]}, "run_times": ["melt and quench of 2 cells with the learned potential PET-MAD, 64 runs (174 atoms): 2,649 to 7,517 s each on 4 vCPUs (AMD EPYC, Intel Xeon).", "r²SCAN relaxation, 128 runs (174 atoms): 119 to 996 s each on 16 vCPUs (AMD EPYC, Intel Xeon).", "HSE06 single point, 4 runs (174 atoms): 611 to 1,104 s each on 16 vCPUs (AMD EPYC, Intel Xeon)."]}